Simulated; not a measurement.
{"film": "amorphous In–Ga–Zn oxide (In:Ga:Zn = 1:3:2)", "defect": "an oxygen vacancy", "method": "Plane-wave PAW DFT in VASP 6.6.1, with the potentials In_d, Ga_d_GW, Zn, O and H, at 450 eV, in a periodic amorphous cell of about 72 metal atoms, made self-consistent at the one k-point (¼, ¼, ¼). Each run begins with a rough one in PBEsol, which in a charged cell gives a BRMIX warning, as it starts from neutral atoms. Every run is a single point at a structure that r²SCAN relaxed in our DFT code, in a cell that a learned potential had quenched. A defect's structure is a minimum from a search about one site. It needn't be the lowest there, nor its charge the stable one. The cell has one defect for about 100 O, and a uniform background cancels any charge. Its O are matched to the perfect film's by the least movement, which also names any vacant site, and a distance from the defect is from the nearest of that site and its H. The O K edge is the absorption of X-rays by one O's 1s electron, in the dipole approximation, as the mean of three polarisations. The cell is made self-consistent, without spin, with a whole 1s electron or half of one taken from that O and from the cell, in the meta-GGA r²SCAN or LAK. With that density held, the empty levels are found at four special k-points. A line's energy is its level, plus the cost in total energy of the whole hole in the same functional, plus one constant for each method, which puts crystalline ZnO's highest peak at 537.6 eV, the median of seven published spectra, which span 1.1 eV. Lines are Gaussians, 1 eV wide at half height, and there are no vibrations or excitations of a second electron. Everything is for 528 to 548 eV. The edge is where the cross-section first reaches 0.25 Mb, the mean energy is weighted by it, and a peak is a maximum that stands out by 3% of the highest. An initial-state shift is the depth of r²SCAN's 1s level with no hole, less the mean in the perfect cell. For that, the levels of the half of the atoms that lie furthest from the defect are aligned with the perfect cell's. The O is the hydroxyl's, or at a vacancy the one within 4 Å whose level the vacancy changes most, up or down. It's compared with the O at the same site of the perfect film. A film's spectrum would be the mean over all its O. The initial-state shifts aren't corrected for the charged defect's periodic images or background. In, Ga and Zn count as bonded to O within 2.65, 2.35 and 2.5 Å, and to H within 2.45, 2.2 and 2.25, and H to O within 1.3.", "film's_making": "The film is modelled by 8 cubic, periodic and stoichiometric cells of 168 atoms, with no surface and no hydrogen of their own. A learned potential cooled each from a melt, at 10 K/ps from 1,900 to 700 K, at no pressure. r²SCAN relaxed the cells to zero pressure, though a cube keeps a shear stress of about 1 GPa, and aged them: it put a vacancy (neutral, and +2) or a proton at each O, or a hydride beside each metal atom, relaxed, undid that and relaxed again, and kept any form that was over 0.04 eV lower with no O–O or metal–metal bond. A wider search can still find lower ones. A sputtered or ALD film isn't made so, and its structure may differ.", "known_errors": "At three sites in r²SCAN with a whole hole, a 3×3×3 mesh in place of the four k-points changed the cross-section by 1% on average, and moved the edge and peaks by at most 0.1 eV, though a faint peak can come or go. No larger cell was tried, and no second code has repeated a spectrum.", "lab_check": "Six measured peaks of crystalline β-Ga₂O₃, In₂O₃ and Mg(OH)₂ were compared with our nearest ones. On the scale that we had fixed beforehand, from the highest peaks of ZnO and MgO, r²SCAN's with a whole hole were 1.0 eV off on average, or 30% of the peaks' spacing, which misses our bar of 15%. That matched different peaks of MgO, so after seeing the spectra we set the scale here on ZnO alone. On it the miss is 0.5 eV (15%) with a whole hole in either functional, which is no fresh test. Half a hole does as well on the oxides, but gives no separate first peak in the hydroxide. The heights weren't checked, and we found no measured spectrum of a film like these or of a defect.", "series": "O K edges: oxygen vacancies in amorphous In–Ga–Zn oxide (In:Ga:Zn = 1:3:2)", "cell": {"name": "cell 3, site 156", "atoms_with_no_defect": "In12 Ga36 Zn24 O96", "side_Å": 12.78, "film's_density_g/cm³": 5.48}, "charge": "+2", "metals_about_the_vacant_site_in_the_perfect_film": "Ga3", "atoms_within_4_Å_of_the_defect_or_described_below,_by_their_numbers_in_this_cell,_xyz_in_Å": "the vacant site: 0.00 0.00 0.00; Ga 35: -1.02 -1.28 1.65; O 109: 0.40 -0.38 2.28; O 159: -0.17 -2.50 0.49; Ga 13: 1.65 0.90 1.83; O 73: 0.86 1.58 -2.14; Ga 16: -0.91 1.82 -1.96; Ga 32: 2.31 0.72 -1.50; O 132: -2.55 -0.35 1.31; O 155: 2.64 1.20 0.27; Zn 53: 1.58 -2.40 -0.57; O 156: -1.82 2.31 -0.48; O 120: 2.29 -1.05 -1.63; O 157: 0.56 2.40 1.98; Zn 55: -1.25 2.65 1.29; O 166: -1.72 0.50 -2.94; Ga 47: -1.11 -3.38 -0.88; O 145: -2.60 -2.43 -1.19; Zn 67: -3.57 -1.17 -0.12; O 101: 0.34 -3.30 -2.03", "O": "atom 132", "is": "the most changed O within 4 Å", "neighbours_(and_how_many_O_each_metal_has)": "Ga at 1.82 Å (4 O), Zn at 1.94 Å (4 O), Zn at 1.98 Å (4 O)", "from_the_defect_Å": 2.89, "in_the_perfect_film": "Ga at 1.85 Å (5 O), Zn at 1.92 Å (4 O), Zn at 1.94 Å (4 O)", "moved_from_there_Å": 0.13, "initial-state_shift_in_r²SCAN_eV": 0.08, "of_which_the_change_from_the_perfect_film_eV": 0.28, "absorption_in_the_perfect_film": {"cross-section_in_Mb_at_every_0.5_eV_from_528_eV": {"r²SCAN, whole hole": "0.00 0.00 0.00 0.00 0.00 0.00 0.02 0.06 0.16 0.36 0.59 0.82 1.09 1.26 1.27 1.17 0.89 0.66 0.62 0.63 0.57 0.51 0.47 0.44 0.48 0.48 0.42 0.39 0.41 0.44 0.46 0.47 0.46 0.44 0.46 0.46 0.42 0.39 0.40 0.40 0.39", "r²SCAN, half a hole": "0.00 0.00 0.00 0.00 0.00 0.02 0.04 0.10 0.21 0.32 0.45 0.61 0.85 1.09 1.31 1.36 1.17 1.00 0.92 0.85 0.73 0.66 0.59 0.56 0.59 0.58 0.53 0.51 0.54 0.55 0.55 0.53 0.50 0.51 0.55 0.53 0.49 0.47 0.46 0.44 0.43", "LAK, whole hole": "0.00 0.00 0.00 0.00 0.00 0.01 0.02 0.07 0.21 0.43 0.64 0.85 1.08 1.21 1.23 1.10 0.81 0.62 0.59 0.60 0.55 0.48 0.45 0.43 0.46 0.47 0.41 0.37 0.39 0.43 0.46 0.48 0.47 0.44 0.45 0.44 0.40 0.37 0.39 0.39 0.39"}, "peaks_in_eV_(and_Mb)": {"r²SCAN, whole hole": "534.7 (1.27), 540.2 (0.49), 543.5 (0.47)", "r²SCAN, half a hole": "535.3 (1.38), 542.5 (0.55), 545.0 (0.55)", "LAK, whole hole": "534.8 (1.23), 540.3 (0.47), 543.6 (0.48)"}, "edge_eV": {"r²SCAN, whole hole": 532.24, "r²SCAN, half a hole": 532.19, "LAK, whole hole": 532.1}, "mean_energy_eV": {"r²SCAN, whole hole": 538.73, "r²SCAN, half a hole": 539.02, "LAK, whole hole": 538.67}}, "absorption_with_the_defect": {"cross-section_in_Mb_at_every_0.5_eV_from_528_eV": {"r²SCAN, whole hole": "0.00 0.00 0.00 0.00 0.00 0.00 0.03 0.09 0.18 0.38 0.65 0.86 1.08 1.28 1.19 1.05 0.94 0.82 0.70 0.66 0.68 0.63 0.50 0.41 0.37 0.34 0.32 0.32 0.33 0.38 0.44 0.45 0.43 0.44 0.48 0.46 0.39 0.37 0.37 0.38 0.39", "r²SCAN, half a hole": "0.00 0.00 0.00 0.00 0.00 0.01 0.04 0.10 0.21 0.36 0.49 0.62 0.88 1.13 1.22 1.15 1.14 1.17 1.06 0.98 0.94 0.81 0.68 0.58 0.49 0.43 0.40 0.40 0.43 0.50 0.54 0.51 0.49 0.53 0.55 0.49 0.44 0.43 0.44 0.44 0.43", "LAK, whole hole": "0.00 0.00 0.00 0.00 0.00 0.01 0.04 0.10 0.22 0.46 0.73 0.89 1.09 1.22 1.11 0.98 0.89 0.78 0.67 0.63 0.66 0.59 0.46 0.39 0.36 0.33 0.31 0.31 0.33 0.38 0.44 0.45 0.44 0.45 0.48 0.44 0.38 0.35 0.35 0.36 0.37"}, "peaks_in_eV_(and_Mb)": {"r²SCAN, whole hole": "534.6 (1.28), 545.1 (0.48)", "r²SCAN, half a hole": "535.0 (1.22), 536.4 (1.17), 543.0 (0.54), 544.8 (0.56)", "LAK, whole hole": "534.5 (1.22), 545.0 (0.48)"}, "edge_eV": {"r²SCAN, whole hole": 532.21, "r²SCAN, half a hole": 532.14, "LAK, whole hole": 532.08}, "mean_energy_eV": {"r²SCAN, whole hole": 538.54, "r²SCAN, half a hole": 538.88, "LAK, whole hole": 538.46}}, "change_from_the_perfect_film_eV": {"edge": {"r²SCAN, whole hole": -0.03, "r²SCAN, half a hole": -0.06, "LAK, whole hole": -0.02}, "mean energy": {"r²SCAN, whole hole": -0.19, "r²SCAN, half a hole": -0.15, "LAK, whole hole": -0.21}}, "run_times": ["r²SCAN ground state, with core levels and field gradients, in VASP, 2 runs (167 to 168 atoms): 692 to 757 s each on 16 vCPUs (AMD EPYC).", "r²SCAN single point with a core hole, and its absorption at that density, in VASP, 2 runs (167 to 168 atoms): 2,901 to 2,966 s each on 16 vCPUs (AMD EPYC).", "r²SCAN single point with half a core hole, and its absorption at that density, in VASP, 2 runs (167 to 168 atoms): 1,910 to 2,391 s each on 16 vCPUs (AMD EPYC, Intel Xeon).", "LAK single point with a core hole, and its absorption at that density, in VASP, 2 runs (167 to 168 atoms): 1,916 to 2,219 s each on 16 vCPUs (AMD EPYC, Intel Xeon).", "LAK ground state, with core levels and field gradients, in VASP, 2 runs (167 to 168 atoms): 956 to 1,071 s each on 16 vCPUs (AMD EPYC)."]}